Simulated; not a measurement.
{"formula": "ScFe4Sb12", "space_group": "Im-3", "property": "altermagnetism and spin splitting", "method": {"name": "r²SCAN", "program": "dft", "known_error": "Its classing of a given order agreed with a second analysis for all 137 antiferromagnets in our tests, so it is as sure as the calculated order and structure."}, "notes": ["In the calculated order, spins are opposed in all of the Fe–Fe pairs at 4.58 Å and in none at 6.48 Å. The real crystal's pattern can be another.", "The values leave out spin–orbit coupling.", "The remaining notes are on the crystal's structure and ground state.", "r²SCAN puts the magnetic metals Cr, Fe and Co too low in energy beside many of their compounds, so one that has been made can seem unstable, most of all where that element is among its competing phases.", "r²SCAN can give a metal moments that are too large, or that the real one lacks, and can choose the wrong order."], "structure": {"cell": {"a": 9.158}, "sites": [["Sc", "2a", 0, 0, 0], ["Fe", "8c", 0.25, 0.25, 0.25], ["Sb", "24g", 0, 0.1586, 0.3323]], "relaxed_in": "r²SCAN", "starting_structure": "a calculated one from the Alexandria database"}, "values": {"is_altermagnet": false, "largest_spin_moment_within_a_sphere_μB": 1.39, "best_other_order_less_best_altermagnet_meV_per_magnetic_atom": -7.4}, "ground_state": {"method": "r²SCAN", "program": "dft", "energy_above_hull_meV_per_atom": 118, "magnetic_order": "antiferromagnetic"}, "notes_on_the_results": {"notes": ["It isn't an altermagnet, since a translation takes one spin's atoms to the other's, which makes the two spins' bands the same at every k-point. Of the orders that were searched, the best altermagnet lies 7.4 meV per Fe higher. That compares the best order of each sort on the structure and k-points of the search's rougher runs, and so leaves out what each gains by relaxing."]}}